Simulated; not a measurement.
{"formula": "Cs2GaH3P4O14", "space_group": "P2_1/c", "property": "surface energy and band edges", "of": {"face": "(1 0 -2)", "termination": "O, with half a plane of H at 1.25 Å, P at 1.50 Å, O at 1.89 Å, O at 2.05 Å, O at 2.17 Å, Cs at 2.42 Å and O at 2.64 Å beneath it as cut"}, "method": {"name": "r²SCAN on a slab", "program": "dft"}, "notes": ["The cut isn't flat, but goes round some atoms.", "The cut breaks 13.8 Cs–O (3.23 to 3.77 Å), 2.8 Ga–O (1.97 Å) and 1.4 H–O (1.20 Å) bonds per nm², for the two new faces together.", "The slab is bare and stoichiometric. A learned potential (PET-OMat) chose its cut and starting positions, from which r²SCAN relaxed it, with its middle held.", "The remaining notes are on the crystal's structure and ground state.", "The gap in r²SCAN is typically 20 to 30% too narrow, by our tests."], "caution": "Some of these results are doubtful; see the notes after them.", "values": {"surface_energy_J_per_m2": null, "ionisation_energy_eV": null, "electron_affinity_eV": null}, "structure": {"cell": {"a": 5.089, "b": 7.975, "c": 17, "beta": 100.11}, "sites": [["Cs", "4e", 0.0208, 0.0938, 0.6357], ["Ga", "2a", 0, 0, 0], ["H", "2d", 0.5, 0, 0.5], ["H", "4e", 0.3443, 0.6866, 0.232], ["P", "4e", 0.3363, 0.5672, 0.6746], ["P", "4e", 0.4683, 0.224, 0.958], ["O", "4e", 0.1254, 0.0212, 0.1159], ["O", "4e", 0.2085, 0.7275, 0.7064], ["O", "4e", 0.2, 0.2055, 0.9841], ["O", "4e", 0.3033, 0.6409, 0.4864], ["O", "4e", 0.4381, 0.1395, 0.8714], ["O", "4e", 0.4738, 0.5899, 0.0545], ["O", "4e", 0.4725, 0.0373, 0.2424]], "relaxed_in": "r²SCAN", "starting_structure": "a calculated one from the Materials Project", "slab": {"atoms": 240, "thickness_A": 23.4, "surface_cell": {"a": 7.98, "b": 18.22, "gamma": 90.0}}}, "ground_state": {"method": "r²SCAN", "program": "dft", "energy_above_hull_meV_per_atom": 0, "magnetic_order": "none"}, "notes_on_the_results": {"notes": ["More than 3.5 Å below the face, neighbouring atoms move 1.0 Å against each other as the slab relaxes, so it may no longer be a piece of this crystal. So its figures are unreliable, and none is given as a value."], "on_the_method": {"known_error": "None applies, since it gives no value."}}, "run_times": {"this_property": ["The learned potential PET-OMat, first guess at the structure, which DFT may not use (48 atoms): 19 s on 4 vCPUs (AMD EPYC).", "The learned potential PET-OMat, screening and relaxations of candidate slabs, 6 runs: from 11 s (at most 128 atoms) to 19 min (at most 200 atoms, 9 faces) on 16 vCPUs (Intel Xeon), summing to 41 min.", "r²SCAN relaxation in a fixed cell, 6 runs (cell with vacuum): from 69 s (48 atoms, 12 k-points, 9 steps) to 9.1 min (240 atoms, 3 k-points, 16 steps) on 16 vCPUs (Intel Xeon), summing to 26 min.", "r²SCAN single point, 15 runs: from 15 s (48 atoms, 24 k-points) to 10 min (144 atoms, 33 k-points, cell with vacuum) on 16 vCPUs (Intel Xeon), summing to 42 min.", "r²SCAN single point (48 atoms, 6 k-points, cell with vacuum): 60 s on 4 vCPUs (Intel Xeon).", "r²SCAN single point with band energies, 4 runs: from 12 s (48 atoms, 18 k-points, bands at 1 k-point) to 10 min (240 atoms, 6 k-points, bands at 10 k-points, cell with vacuum) on 16 vCPUs (Intel Xeon), summing to 22 min.", "r²SCAN single point with band energies (48 atoms, 8 k-points, bands at 1 k-point): 19 s on 4 vCPUs (Intel Xeon).", "HSE06 single point, 2 runs (48 atoms): 25 s (8 k-points) and 69 s (6 k-points, cell with vacuum) on 16 vCPUs (Intel Xeon).", "Together these used 36 vCPU-hours.", "These runs were for 5 cuts of its faces together."]}}